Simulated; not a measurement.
{"compound": "Ti(C10H18N2P)3", "formula": "C30H54N6P3Ti", "g_per_mol": 639.6, "ligands_with_charges_guessed_from_their_bond_lengths": {"C10H18N2P": "CC(C)(C)c1n[n-]c(C(C)(C)C)p1, bound by 2 N"}, "crystal": "The start is a measured structure (at 298 K, Wenjun Zheng et al., 2011, doi:10.1021/ic2021066; COD 4327197). Some of its sites were disordered, and only one of each was kept. As it's used here, it's in P-1 and is made of molecules, with 2 C30H54N6P3Ti in a primitive cell.", "method": "Plane-wave PAW DFT in VASP 6.6.1, at 520 eV, without spin–orbit coupling. rev-vdW-DF2 relaxed the crystal, with its cell and in its starting symmetry unless a mode at Γ proved clearly unstable, and the free molecule. r²SCAN-D4, r²SCAN+rVV10 and, in all but the dearest crystals, PBE0-D4 are single points on those structures. The compound is taken to stay this crystal and to evaporate whole: melting, other crystal forms, the loss of a ligand and decomposition weren't calculated, so a value doesn't show that it can be sublimed. Each molecule is in a cube that keeps it over 9 Å from its images, with a dipole correction. The crystal's k-mesh is 2×2×1 for its energies, in a primitive cell of 10.0×12.3×16.5 Å, and repeats over at least 10.5 Å for its relaxation. PBE0's exact exchange is cut off at 7 Å in both phases. No larger or smaller molecule was tried in the vapour. Its vibrations weren't calculated, so it has no vapour pressure, and the crystal's stability is untested.", "known_errors": ["In a check against measurements, rev-vdW-DF2 met our marks for enthalpies and temperatures, but missed our mark for changes between like compounds. They're mostly halides, carbonyls, cyclopentadienyls and β-diketonates, with no amide or alkoxide. Some vibrations, single points and gases' shapes were redone after its first scores.", "On 69 measured crystals the enthalpy's mean error was 13% in rev-vdW-DF2, 13% in r²SCAN-D4, 19% in r²SCAN+rVV10 and 11% in PBE0-D4, with biases of +8%, +3%, +17% and +3%. Part of that is the measurements', as two of one compound differ by 13% on average, in the 39 that have several. In rev-vdW-DF2 the change between 92 like pairs was off by 14 kJ/mol (81% of its mean size), with the right sign in 40 of the 53 changes of 10 kJ/mol or more.", "On 29, the kelvins at which a measured pressure is reached were off by 8%, 12%, 8% and 12%, in that order of methods, and the pressures by a mean 1.0, 1.6, 1.0 and 1.7 powers of ten. For the 16 metal-organics, hypothetical packings included, log10 of the calculated pressure over the measured one averaged +1.2, +1.9, +0.1 and +2.4, and 9 M(acac)3's entropies of sublimation were 12 to 20% too high, which r²SCAN+rVV10's high enthalpies offset.", "Hypothetical packings were off by 24% in 25 enthalpies and 15% in 6 temperatures, in rev-vdW-DF2. The worst temperature, ZrBr4's, was off by -44%.", "A second DFT program, our DFT code, repeated 44 early crystals' static energies on the same structures. It differed by a mean 1.5% in r²SCAN+rVV10, but was always lower in rev-vdW-DF2: by 4 to 7% for compounds with carbon, and by up to 18% for halides.", "In small crystals, 680 eV (six tested) or finer grids (five) moved the static energies by 0.6% at most. Another 3 Å on the least vacuum and the mesh's least repeat (eleven) moved them by up to 0.3%, or 2% in SbI3. A larger cell for the vibrations moved six crystals' entropies by up to 1.6%, and their lowest optical modes by up to 7%, but in 39 whose first cell had forces of over 0.04 eV/Å it moved the entropy by up to 6%, and in 17 of those a low mode by 10 to 58%. ", "For a random 30 early molecules of over 35 atoms, a longer search of the gas's shapes, from another seed, gained at most 0.6 kJ/mol (0.3% of the static energy). "], "spin": {"net_unpaired_electrons": "1", "about": "The lowest that was found in r²SCAN, for the molecule in its starting shape. It's held in both phases, with the crystal's molecules parallel.", "others_in_kJ_per_mol_above_it": {"3": 310}}, "sublimation": [{"change": "Ti(C10H18N2P)3, crystal → Ti(C10H18N2P)3, gas", "static_energy_kJ_per_mol": {"rev-vdW-DF2": 176.0, "r²SCAN-D4": 151.0, "r²SCAN+rVV10": 177.1, "PBE0-D4": 149.6, "range": "27.5 kJ/mol, 17% of their mean size"}, "enthalpy_at_298_K_kJ_per_mol_guessed_as_2RT_less": {"rev-vdW-DF2": 171.0, "r²SCAN-D4": 146.0, "r²SCAN+rVV10": 172.1, "PBE0-D4": 144.7, "range": "27.4 kJ/mol, 17% of their mean size"}}], "parts_of_the_first_static_energy_kJ_per_mol": {"parting_the_rigid_molecules_in_rev-vdW-DF2": 180.3, "their_relaxing_in_the_gas_in_rev-vdW-DF2": -4.3, "the_D4_term_of_r²SCAN-D4": 112.7, "the_D4_term_of_PBE0-D4": 176.2}, "in_rev-vdW-DF2": {"mean_bonds_Å": {"measured": {"Ti–N": 2.041}, "relaxed_crystal": {"Ti–N": 2.043}, "gas": {"Ti–N": 2.045}}, "crystal": {"density_g_per_cm3": 1.154, "short_contacts_between_molecules_Å": {"P···H": 2.88, "C···H": 2.78, "H···H": 2.26}, "space_group": "P-1", "hall_symbol": "-P 1", "cell_Å_and_degrees": [10.012, 12.31, 16.473, 76.522, 76.575, 71.109], "fractional_sites": "Ti 0.2702 0.7859 0.7379; P 0.2858 0.6561 0.5068; P 0.2234 0.1422 0.7722; P 0.2888 0.5082 0.9631; N 0.2101 0.7231 0.6522; N 0.3317 0.7560 0.6154; N 0.1956 0.9624 0.7298; N 0.3157 0.9217 0.7668; N 0.3429 0.6345 0.8175; N 0.2161 0.6991 0.8568; C 0.1696 0.6687 0.6051; C 0.3863 0.7292 0.5382; C 0.1332 0.0767 0.7259; C 0.3463 0.0034 0.7941; C 0.3971 0.5308 0.8631; C 0.1707 0.6479 0.9346; C 0.9106 0.7252 0.6683; C 0.0064 0.5710 0.5761; C 0.0729 0.5296 0.7206; C 0.6182 0.7598 0.5460; C 0.5938 0.6886 0.4209; C 0.4616 0.8944 0.4424; C 0.0278 0.0949 0.5982; C 0.9616 0.2649 0.6747; C 0.8754 0.0891 0.7428; C 0.6064 0.8961 0.7880; C 0.4369 0.8928 0.9266; C 0.5016 0.0769 0.8539; C 0.5022 0.4135 0.7478; C 0.6496 0.5144 0.7916; C 0.5855 0.3409 0.8884; C 0.9094 0.7462 0.9366; C 0.0005 0.6368 0.0716; C 0.0545 0.8259 0.0008; C 0.0402 0.6237 0.6419; C 0.5152 0.7672 0.4873; C 0.0002 0.1318 0.6853; C 0.4725 0.9682 0.8401; C 0.5337 0.4498 0.8234; C 0.0342 0.7132 0.9860; H 0.9316 0.7626 0.7169; H 0.8154 0.6938 0.6947; H 0.8860 0.7951 0.6136; H 0.0975 0.4980 0.5560; H 0.9815 0.6365 0.5193; H 0.9130 0.5373 0.6031; H 0.1652 0.4554 0.7039; H 0.0971 0.5654 0.7691; H 0.9793 0.4965 0.7486; H 0.6561 0.6698 0.5795; H 0.5670 0.8172 0.5936; H 0.7124 0.7863 0.5081; H 0.5241 0.6944 0.3763; H 0.6296 0.5966 0.4512; H 0.6879 0.7156 0.3837; H 0.3890 0.9007 0.3992; H 0.5528 0.9256 0.4047; H 0.4026 0.9523 0.4889; H 0.1188 0.1218 0.5560; H 0.0526 0.9996 0.6046; H 0.9323 0.1363 0.5675; H 0.9418 0.2928 0.7365; H 0.8645 0.3061 0.6457; H 0.0490 0.2980 0.6337; H 0.8999 0.9937 0.7503; H 0.7770 0.1293 0.7147; H 0.8541 0.1124 0.8062; H 0.6346 0.9465 0.7252; H 0.5885 0.8164 0.7787; H 0.6982 0.8699 0.8215; H 0.3412 0.9416 0.9658; H 0.5277 0.8656 0.9611; H 0.4160 0.8137 0.9183; H 0.5259 0.1334 0.7931; H 0.5937 0.0516 0.8870; H 0.4081 0.1290 0.8926; H 0.4177 0.3687 0.7688; H 0.6000 0.3538 0.7181; H 0.4664 0.4899 0.6993; H 0.6147 0.5919 0.7437; H 0.7492 0.4564 0.7621; H 0.6731 0.5427 0.8442; H 0.6089 0.3639 0.9434; H 0.6841 0.2817 0.8591; H 0.5044 0.2930 0.9116; H 0.9313 0.8028 0.8755; H 0.8097 0.7939 0.9738; H 0.8912 0.6684 0.9242; H 0.9014 0.6835 0.1094; H 0.9856 0.5554 0.0633; H 0.0877 0.6139 0.1084; H 0.1440 0.8058 0.0353; H 0.9564 0.8741 0.0387; H 0.0775 0.8829 0.9401"}, "gas": {"Ti(C10H18N2P)3": {"search": "The learned potential OrbMol-v2 relaxed 40 shaken starts, with any groups turned, and no other isomer tried. DFT relaxed the shape that it has in the crystal's start, and the potential's lowest. They ended within 0.3 kJ/mol.", "ligand_atoms_at_bonding_distance": "Ti has 6 N", "dipole_D_in_r²SCAN": 0.04, "structure_Å": "Ti 0.000 0.000 0.000; P 4.108 -1.308 -0.972; P -0.806 2.116 3.795; P -3.302 -0.808 -2.824; N 1.785 -0.175 -0.981; N 1.797 -0.966 0.134; N 0.074 1.424 1.466; N -0.776 0.422 1.844; N -1.329 -1.024 -1.169; N -1.551 0.319 -1.294; C 2.911 -0.230 -1.698; C 2.940 -1.633 0.314; C 0.197 2.401 2.368; C -1.344 0.613 3.037; C -2.145 -1.780 -1.907; C -2.557 0.630 -2.115; C 2.831 2.082 -2.622; C 4.356 0.371 -3.652; C 1.866 0.155 -3.924; C 1.988 -3.616 1.482; C 4.460 -3.178 1.567; C 2.878 -1.665 2.802; C 2.556 2.995 1.844; C 1.149 4.551 3.229; C 0.659 4.264 0.781; C -1.604 -1.781 3.671; C -3.487 -0.551 2.538; C -2.878 -0.009 4.916; C -0.540 -3.637 -2.321; C -2.186 -3.778 -0.420; C -2.987 -3.965 -2.794; C -1.688 2.830 -2.892; C -4.100 2.231 -3.266; C -3.273 2.704 -0.940; C 2.999 0.589 -2.971; C 3.074 -2.523 1.535; C 1.135 3.553 2.064; C -2.326 -0.424 3.547; C -1.972 -3.286 -1.866; C -2.910 2.092 -2.308; H 1.858 2.264 -2.140; H 2.886 2.694 -3.536; H 3.624 2.415 -1.933; H 4.503 -0.687 -3.920; H 5.186 0.676 -2.996; H 4.414 0.968 -4.576; H 1.955 -0.914 -4.175; H 0.879 0.317 -3.465; H 1.914 0.736 -4.859; H 2.100 -4.237 0.579; H 0.982 -3.169 1.469; H 2.064 -4.270 2.366; H 5.259 -2.421 1.611; H 4.629 -3.802 0.675; H 4.551 -3.823 2.456; H 3.633 -0.865 2.854; H 2.975 -2.293 3.703; H 1.881 -1.196 2.812; H 2.912 2.467 2.743; H 2.577 2.287 1.001; H 3.256 3.817 1.626; H 0.146 4.970 3.408; H 1.831 5.384 3.002; H 1.490 4.073 4.160; H 0.651 3.568 -0.072; H 1.333 5.101 0.539; H -0.360 4.663 0.909; H -0.763 -1.715 4.379; H -1.208 -2.105 2.696; H -2.304 -2.552 4.034; H -4.008 0.412 2.419; H -4.215 -1.299 2.892; H -3.119 -0.865 1.549; H -2.071 0.086 5.660; H -3.590 -0.767 5.280; H -3.405 0.956 4.859; H -0.358 -3.280 -3.347; H -0.394 -4.729 -2.302; H 0.209 -3.175 -1.660; H -1.460 -3.311 0.263; H -2.057 -4.871 -0.368; H -3.199 -3.530 -0.067; H -4.021 -3.736 -2.491; H -2.856 -5.058 -2.760; H -2.856 -3.638 -3.837; H -0.823 2.752 -2.216; H -1.922 3.897 -3.035; H -1.402 2.404 -3.867; H -4.350 3.295 -3.403; H -3.868 1.805 -4.255; H -4.991 1.718 -2.873; H -4.134 2.181 -0.494; H -3.537 3.767 -1.058; H -2.428 2.632 -0.238"}}}, "run_times": ["r²SCAN single point on a molecule, to choose its spin, in VASP, 2 runs (94 atoms): 170 to 255 s each on 32 vCPUs (AMD EPYC).", "rev-vdW-DF2 relaxation of a crystal and its cell in VASP (188 atoms): 7,556 s on 16 vCPUs (AMD EPYC).", "single points on a crystal, up to r²SCAN+rVV10, in VASP (188 atoms): 2,342 s on 16 vCPUs (AMD EPYC).", "single points on a crystal, up to PBE0, in VASP (188 atoms): 19,883 s on 32 vCPUs (Intel Xeon).", "rev-vdW-DF2 single point on a molecule in its crystal's shape, in VASP (94 atoms): 388 s on 32 vCPUs (Intel Xeon).", "a search of a molecule's shapes, with the learned potential OrbMol-v2 (94 atoms): 593 s on 8 vCPUs (AMD EPYC).", "rev-vdW-DF2 relaxation of a molecule in VASP, 2 runs (94 atoms): 3,803 to 7,167 s each on 32 vCPUs (AMD EPYC, Intel Xeon).", "single points on a molecule, up to r²SCAN+rVV10, in VASP (94 atoms): 1,230 s on 32 vCPUs (Intel Xeon).", "single points on a molecule, up to PBE0, in VASP (94 atoms): 1,906 s on 32 vCPUs (AMD EPYC)."]}